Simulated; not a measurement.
{"formula": "CsPbBr3", "space_group": "Pnma", "property": "the elastic constants, and the bulk, shear and Young's moduli", "method": {"name": "small strains, starting from the crystal as relaxed in r²SCAN", "program": "VASP 6.6.1", "run_in": "r²SCAN", "as_run": ["VASP strained the relaxed crystal, in r²SCAN."], "in_general": "The cell is strained slightly along each independent direction, its atoms are relaxed, and the elastic constants are read from the stresses, in the ground state's own method and magnetic order. The moduli are Hill's means for a dense polycrystal at 0 K. They say how a perfect crystal gives at first, and nothing of when it yields or breaks. Our DFT code, VASP or ABINIT gives the forces and stresses, and our own scripts fit the constants to them. Outside our DFT code they also relax the atoms, and they correct VASP's stress for its cutoff."}, "notes": ["VASP strained the relaxed crystal, in r²SCAN."], "values": {"bulk_modulus_in_GPa": 19, "shear_modulus_in_GPa": 7, "Young's_modulus_in_GPa": 19}, "structure": {"cell": {"a": 8.457, "b": 11.81, "c": 8.12}, "sites": [["Cs", "4c", 0.062, 0.25, 0.4813], ["Pb", "4a", 0, 0, 0], ["Br", "4c", 0.4919, 0.25, 0.5677], ["Br", "8d", 0.2025, 0.5353, 0.699]], "relaxed_in": "r²SCAN", "starting_structure": "a measured one from the Crystallography Open Database"}, "notes_on_the_results": {"notes": ["Elastic constants in GPa (atoms relaxed under strains of about 1%, x along a and y in the plane of a and b): C₁₁ = 29.5, C₁₂ = 11.9, C₁₃ = 18.0, C₂₂ = 36.9, C₂₃ = 13.5, C₃₃ = 20.8, C₄₄ = 5.9, C₅₅ = 12.5, C₆₆ = 6.9.", "A polycrystal, by Hill's mean: bulk modulus 19.0 GPa, shear modulus 7.1 GPa, Young's modulus 18.9 GPa, Poisson's ratio 0.33."]}, "run_times": {"this_calculation": ["The learned potential PET-OMat, finite-difference Hessian to precondition DFT's relaxation, 7 runs (20 atoms): 9 to 13 s each on 4 vCPUs (AMD EPYC), summing to 83 s.", "VASP, r²SCAN relaxation in a fixed cell for the elastic constants, 7 runs (20 atoms, 24 k-points): from 7.6 min to 15 min (both of those: 3 steps) on 16 vCPUs, summing to 77 min.", "Together these used 21 vCPU-hours."]}}